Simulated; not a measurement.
{"property": "hyperfine couplings of a paramagnetic defect, as ESR and ENDOR would see them", "host": "polar orthorhombic HfO₂", "formula": "HfO2", "defect": "N on a site of O next to an interstitial H", "symbol": "N_O–H_i", "charge": 1, "spin_S": "1/2", "lies_on": "site 1 of O's 2 kinds (3 Hf at a mean 2.10 Å in the crystal)", "method": "Every coupling is calculated by DFT, and not measured, in the plane-wave PAW program VASP 6.6.1 (a patched build), with the tensors as in Szász, Hornos, Marsman and Gali (Phys. Rev. B 88, 075202). Each is under its method's name: the screened hybrid HSE06; DD-PBE0, an unscreened hybrid with a share of 1/ε∞ = 0.212 of exact exchange (with ε∞ from r²SCAN in our DFT code); the meta-GGA r²SCAN; or the GGA PBEsol. With less exact exchange a trapped carrier tends to spread further. The cell has 144 sites, on r²SCAN's lattice from our DFT code, with the Γ point alone, a cutoff of 400 eV and the PAW files H, Hf_sv, N and O. The starting structure and the spin came from an earlier search over sites, shapes and spins, in r²SCAN and HSE06 in our DFT code. HSE06 relaxed it at that spin, aiming at forces under 0.05 eV/Å. Each method was then made self-consistent at that one structure and spin, from HSE06's orbitals. The contact term includes VASP's perturbative term for the core's polarisation at N and O, which VASP finds with a GGA's potential in every method. It leaves out the frozen core's polarisation at Hf. No quadrupole coupling is given for Hf, as the field gradient there depends too much on the PAW file or on spin–orbit coupling. The calculation is scalar-relativistic, with no spin–orbit coupling, and so has no g shift and no orbital term. It has no vibrations either. Nuclear spins, moments and abundances are from EasySpin's table, after Stone (IAEA INDC(NDS)-0658 and 0650).", "lab_check": "For nuclei other than transition-metal guests' own, the method passed its check against 73 measured couplings of 45 centres: HSE06's median error in a coupling's size was 7%, with 65 within 30%. DD-PBE0's was 7%, r²SCAN's 10% and PBEsol's 19%. HSE06's median error in 16 measured quadrupole couplings' sizes was 8%, and 58 of 71 centres had the point group of their source's model. Signs weren't checked, and many of the measured values were read from abstracts or from others' tables. Another 8 measured centres have no finished calculation.", "known_error": "In tests in HSE06 on a few centres, the largest coupling of the atom with the most spin changed by up to 7% in a cell twice as large (5 centres, in SiC, AlN, Si₃N₄ and HfO₂), by up to 3% with a higher cutoff and finer grids (9 centres), and by under 1% when relaxed further (10). In the first two of those tests, weaker couplings changed by up to 11% and 6%. All of those were at the Γ point. For five more centres in smaller cells of InGaZnO₄, In₂O₃ and ZnO, three of them at a mean-value point, the higher cutoff and finer grids changed none by over 4%. In narrower gaps the spin reaches further, and the errors are larger: for Se⁺ in Si, in PBEsol, 512 sites on a mesh changed the nearest Si's coupling by about 20%, and a weaker one by over a factor of two. Each PAW file was tested on a few small radicals or free ions, against all-electron X2C in PySCF in the same functional, with the coupling's operator by our own code. Each isotope below has VASP's error in a for the worst test with s-like spin, and for the worst with pure p or d spin, whose a comes from polarisation alone, where there was such a test. Those errors are percentages of the all-electron HSE06 value, and a positive one lies on the side away from zero. With p or d spin, much of r²SCAN's and PBEsol's difference from HSE06 in a is this error in the core's treatment, so b and the atoms' spins compare the functionals more fairly. The field gradients weren't tested in that way. Quadrupole couplings of B, Zn, Ga, Ge and In may be somewhat off. Searching 61 defects again, with three times the random moves, found a lower state at 7 of their 183 stable charges (4%).", "definitions": "Couplings are for H = S·A·I, with the state's whole spin S, and include the sign of the isotope's magnetic moment. The isotropic part a is the contact term. The axial part b is half of the dipolar principal value of largest size, so an axial tensor has a + 2b along its axis and a − b across it. At g = 2, 28.0 MHz splits a line by 1 mT. Vzz is the electric field gradient's principal value of largest size, and η is |Vxx − Vyy|/|Vzz|. In the methods other than HSE06, b and Vzz are from the principal values whose axes lie nearest to HSE06's. An atom's spin is the net spin, in electrons, of all the space that is nearer to it than to any other atom, so a vacancy's is shared among its neighbours. The parts by angular momentum are those within its PAW sphere, which misses much of a diffuse orbital and can take in some of a neighbour's. Places are in Å from the defect's middle. They and the axes are in the Cartesian frame of the primitive cell below. A small v is a vacancy.", "notes": ["In the search this charge was never the lowest, at any Fermi level in the gap, so it would be seen only out of equilibrium, as after light or irradiation.", "In the search for starts this host's cell held electrons even around isovalent Zr, so a weakly held electron may be partly the host's own."], "structure_in_HSE06": {"in_words": "One N lies on a 3-fold site of O, with 1 H at 1.02 Å, 3 Hf at 2.13 to 2.49 Å and 3 O at 2.37 to 2.66 Å. One H lies between the sites, with 1 N at 1.02 Å and 6 O at 2.13 to 2.51 Å. Those two atoms are 1.02 Å apart.", "atoms_as_element_x_y_z_spin": ["N -0.25 -0.33 -0.30 0.63", "H 0.25 0.33 0.30 0.03", "O 1.39 1.67 -0.91 0.00", "Hf 0.37 -2.23 0.46 -0.01", "Hf 0.02 0.70 -2.24 -0.01", "O 1.56 1.61 1.64 0.00", "O 2.02 -1.02 -0.32 0.22", "O 0.87 -1.08 2.25 0.00", "Hf -2.38 0.72 0.44 0.02", "O -1.26 1.95 -0.88 0.03", "O -1.05 2.01 1.64 0.00", "Hf -0.01 0.63 2.94 0.00", "Hf 0.34 3.03 0.39 0.00", "Hf 3.00 0.67 0.39 0.00", "O -1.74 -0.35 2.17 0.02", "O -1.21 -3.00 -0.85 0.00", "O 0.89 -1.02 -2.89 0.00", "O -3.08 -1.01 -0.33 0.01", "O -1.72 -0.33 -2.85 0.00"]}, "spin_on_all_atoms_by_element": {"HSE06": {"H": 0.03, "Hf": 0.01, "N": 0.63, "O": 0.33}, "DD-PBE0": {"H": 0.03, "Hf": 0.01, "N": 0.62, "O": 0.34}, "r²SCAN": {"H": 0.03, "Hf": 0.01, "N": 0.6, "O": 0.37}, "PBEsol": {"H": 0.03, "Hf": 0.02, "N": 0.51, "O": 0.44}}, "isotopes": {"¹⁴N": {"I": "1", "γ/2π_MHz/T": 3.078, "Q_barn": 0.02044, "natural_abundance_percent": 99.632, "tests_on_radicals": {"with s-like spin": {"all_electron_a_in_HSE06_MHz": 127, "VASP's_error_percent": {"HSE06": 2, "r²SCAN": 13, "PBEsol": 5}}, "with pure p spin": {"all_electron_a_in_HSE06_MHz": 26.2, "VASP's_error_percent": {"HSE06": 6, "r²SCAN": 67, "PBEsol": 22}}, "VASP's_error_in_b_in_HSE06_percent": 3}}, "¹H": {"I": "1/2", "γ/2π_MHz/T": 42.577, "natural_abundance_percent": 99.9885, "tests_on_radicals": {"with s-like spin": {"all_electron_a_in_HSE06_MHz": 1440, "VASP's_error_percent": {"HSE06": 0, "r²SCAN": 1, "PBEsol": 0}}}}, "¹⁷O": {"I": "5/2", "γ/2π_MHz/T": -5.774, "Q_barn": -0.0256, "natural_abundance_percent": 0.038, "tests_on_radicals": {"with s-like spin": {"all_electron_a_in_HSE06_MHz": -275, "VASP's_error_percent": {"HSE06": 3, "r²SCAN": 15, "PBEsol": 6}}, "with pure p spin": {"all_electron_a_in_HSE06_MHz": -58.8, "VASP's_error_percent": {"HSE06": 5, "r²SCAN": 69, "PBEsol": 19}}, "VASP's_error_in_b_in_HSE06_percent": 2}}, "¹⁷⁷Hf": {"I": "7/2", "γ/2π_MHz/T": 1.728, "Q_barn": 3.37, "natural_abundance_percent": 18.6, "tests_on_radicals": {"with pure d spin": "none", "with s-like spin": {"all_electron_a_in_HSE06_MHz": 511, "VASP's_error_percent": {"HSE06": 10, "r²SCAN": 10, "PBEsol": 12}}, "VASP's_error_in_b_in_HSE06_percent": -7}}}, "about_the_shells": "No symmetry was imposed on the runs. The approximate point group has those of the crystal's operations that keep the nearby atoms within 0.07 Å (0.2 Å in a flexible network, if its bonds match), and the main spins and their couplings within 15%, in HSE06 or on a mesh if one was run. Spins and tensors are averaged over it, since the supercell and its k-point often have less symmetry than the defect. Where they split like nuclei by more than that, the group found is too low. A shell is the nuclei of one element that lie about as far from the defect's middle and whose principal values match within about 5% of the largest, by symmetry or by chance. Its values are their mean, and its place, neighbours and axis are those of one of them. Only the defect's own atoms, those with the most spin and the most strongly coupled are given, and none that lies nearly as close to the defect's image in the next cell. The values are for one frozen structure, whose spin can be gathered on fewer atoms than ESR finds. A real centre that hops or tunnels between like distortions shows their average, and one on another of the host's sites may differ.", "approximate_point_group": "C1", "shells": [{"nucleus": "¹⁴N", "count": 1, "role": "the defect's own and the one with the most spin in HSE06", "place_Å": "-0.25 -0.33 -0.30", "neighbours": "1 H at 1.02 Å and 3 Hf at 2.13 to 2.49 Å", "spin_on_each_atom": {"HSE06": 0.63, "DD-PBE0": 0.618, "r²SCAN": 0.598, "PBEsol": 0.512}, "spin_in_its_sphere_in_HSE06": {"s": 0.015, "p": 0.445}, "isotropic_a_MHz": {"HSE06": 18.1, "DD-PBE0": 16.8, "r²SCAN": 36.4, "PBEsol": 12.4}, "core's_part_of_a_in_HSE06_MHz": -32.7, "axial_b_MHz": {"HSE06": 32.7, "DD-PBE0": 32.2, "r²SCAN": 31.8, "PBEsol": 26.3}, "principal_values_in_HSE06_MHz": [83.6, -14.9, -14.3], "axis_of_b_in_HSE06": "0.91 -0.31 -0.28", "quadrupole_coupling_eQVzz/h_MHz": {"HSE06": -4.44, "DD-PBE0": -4.39, "r²SCAN": -4.32, "PBEsol": -3.71}, "η_in_HSE06": 0.96}, {"nucleus": "¹H", "count": 1, "role": "the defect's own", "place_Å": "0.25 0.33 0.30", "from_the_nearest_atom_with_the_most_spin_Å": 1.02, "neighbours": "1 N at 1.02 Å and 1 Hf at 2.56 Å", "spin_on_each_atom": {"HSE06": 0.032, "DD-PBE0": 0.032, "r²SCAN": 0.029, "PBEsol": 0.028}, "spin_in_its_sphere_in_HSE06": {"s": -0.008, "p": 0.006}, "isotropic_a_MHz": {"HSE06": -32.4, "DD-PBE0": -30.9, "r²SCAN": -32.0, "PBEsol": -21.8}, "axial_b_MHz": {"HSE06": 23.5, "DD-PBE0": 23.1, "r²SCAN": 22.5, "PBEsol": 19.2}, "principal_values_in_HSE06_MHz": [-72.7, -39.1, 14.7], "axis_of_b_in_HSE06": "0.35 0.70 0.62"}, {"nucleus": "¹⁷O", "count": 1, "place_Å": "2.02 -1.02 -0.32", "from_the_nearest_atom_with_the_most_spin_Å": 2.37, "neighbours": "3 Hf at 2.08 to 2.18 Å, 1 H at 2.31 Å and 1 N at 2.37 Å", "spin_on_each_atom": {"HSE06": 0.216, "DD-PBE0": 0.22, "r²SCAN": 0.22, "PBEsol": 0.238}, "spin_in_its_sphere_in_HSE06": {"s": 0.007, "p": 0.188}, "isotropic_a_MHz": {"HSE06": -46.7, "DD-PBE0": -44.2, "r²SCAN": -54.0, "PBEsol": -32.2}, "core's_part_of_a_in_HSE06_MHz": 30.8, "axial_b_MHz": {"HSE06": -36.0, "DD-PBE0": -36.6, "r²SCAN": -36.2, "PBEsol": -37.3}, "principal_values_in_HSE06_MHz": [-119, -11.0, -10.2], "axis_of_b_in_HSE06": "0.90 -0.40 0.16", "quadrupole_coupling_eQVzz/h_MHz": {"HSE06": -2.13, "DD-PBE0": -2.21, "r²SCAN": -2.14, "PBEsol": -2.49}, "η_in_HSE06": 0.36}, {"nucleus": "¹⁷⁷Hf", "count": 1, "place_Å": "-2.38 0.72 0.44", "from_the_nearest_atom_with_the_most_spin_Å": 2.49, "neighbours": "6 O at 2.02 to 2.21 Å and 1 N at 2.49 Å", "spin_on_each_atom": {"HSE06": 0.024, "DD-PBE0": 0.024, "r²SCAN": 0.021, "PBEsol": 0.023}, "spin_in_its_sphere_in_HSE06": {"p": 0.004, "d": 0.011}, "isotropic_a_MHz": {"HSE06": 10.4, "DD-PBE0": 9.8, "r²SCAN": 8.32, "PBEsol": 9.75}, "axial_b_MHz": {"HSE06": 7.5, "DD-PBE0": 7.45, "r²SCAN": 7.28, "PBEsol": 6.66}, "principal_values_in_HSE06_MHz": [25.4, 2.99, 2.86], "axis_of_b_in_HSE06": "0.82 -0.48 -0.31"}, {"nucleus": "¹⁷⁷Hf", "count": 1, "place_Å": "0.37 -2.23 0.46", "from_the_nearest_atom_with_the_most_spin_Å": 2.13, "neighbours": "6 O at 2.05 to 2.20 Å, 1 N at 2.13 Å and 1 H at 2.56 Å", "spin_on_each_atom": {"HSE06": -0.006, "DD-PBE0": -0.006, "r²SCAN": -0.006, "PBEsol": -0.002}, "spin_in_its_sphere_in_HSE06": {"s": -0.001, "d": -0.005}, "isotropic_a_MHz": {"HSE06": -17.5, "DD-PBE0": -16.9, "r²SCAN": -17.6, "PBEsol": -14.6}, "axial_b_MHz": {"HSE06": 1.52, "DD-PBE0": 1.52, "r²SCAN": 1.48, "PBEsol": 1.45}, "principal_values_in_HSE06_MHz": [-19.9, -18.2, -14.5], "axis_of_b_in_HSE06": "-0.31 0.71 -0.63"}, {"nucleus": "¹⁷O", "count": 1, "place_Å": "-1.26 1.95 -0.88", "from_the_nearest_atom_with_the_most_spin_Å": 2.56, "neighbours": "4 Hf at 2.12 to 2.31 Å", "spin_on_each_atom": {"HSE06": 0.029, "DD-PBE0": 0.03, "r²SCAN": 0.032, "PBEsol": 0.038}, "spin_in_its_sphere_in_HSE06": {"s": 0.001, "p": 0.025}, "isotropic_a_MHz": {"HSE06": -8.16, "DD-PBE0": -7.85, "r²SCAN": -9.29, "PBEsol": -6.19}, "core's_part_of_a_in_HSE06_MHz": 4.16, "axial_b_MHz": {"HSE06": -5.25, "DD-PBE0": -5.36, "r²SCAN": -5.75, "PBEsol": -6.26}, "principal_values_in_HSE06_MHz": [-18.7, -2.98, -2.84], "axis_of_b_in_HSE06": "-0.45 0.89 -0.08", "quadrupole_coupling_eQVzz/h_MHz": {"HSE06": -0.97, "DD-PBE0": -0.97, "r²SCAN": -1.01, "PBEsol": -0.9}, "η_in_HSE06": 0.78}, {"nucleus": "¹⁷O", "count": 1, "place_Å": "-1.74 -0.35 2.17", "from_the_nearest_atom_with_the_most_spin_Å": 2.88, "neighbours": "3 Hf at 2.05 to 2.14 Å", "spin_on_each_atom": {"HSE06": 0.024, "DD-PBE0": 0.025, "r²SCAN": 0.029, "PBEsol": 0.036}, "spin_in_its_sphere_in_HSE06": {"s": 0.001, "p": 0.02}, "isotropic_a_MHz": {"HSE06": -3.54, "DD-PBE0": -3.31, "r²SCAN": -5.0, "PBEsol": -2.23}, "core's_part_of_a_in_HSE06_MHz": 3.39, "axial_b_MHz": {"HSE06": -4.17, "DD-PBE0": -4.3, "r²SCAN": -4.87, "PBEsol": -5.61}, "principal_values_in_HSE06_MHz": [-11.9, 0.74, 0.5], "axis_of_b_in_HSE06": "0.69 -0.26 -0.68", "quadrupole_coupling_eQVzz/h_MHz": {"HSE06": 1.38, "DD-PBE0": 1.33, "r²SCAN": 1.19, "PBEsol": 1.03}, "η_in_HSE06": 0.79}, {"nucleus": "¹⁷⁷Hf", "count": 1, "place_Å": "0.02 0.70 -2.24", "from_the_nearest_atom_with_the_most_spin_Å": 2.22, "neighbours": "6 O at 2.03 to 2.25 Å and 1 N at 2.22 Å", "spin_on_each_atom": {"HSE06": -0.005, "DD-PBE0": -0.005, "r²SCAN": -0.006, "PBEsol": -0.004}, "spin_in_its_sphere_in_HSE06": {"d": -0.007}, "isotropic_a_MHz": {"HSE06": -7.49, "DD-PBE0": -7.2, "r²SCAN": -8.34, "PBEsol": -6.49}, "axial_b_MHz": {"HSE06": 0.84, "DD-PBE0": 0.83, "r²SCAN": 0.76, "PBEsol": 0.72}, "principal_values_in_HSE06_MHz": [-8.64, -8.0, -5.82], "axis_of_b_in_HSE06": "0.24 -0.36 0.90"}], "agreement_between_methods": {"about": "Each is against HSE06. The overlap is 1 − Σ|s − s′|/Σ(|s| + |s′|) over all atoms, and is 1 where their spins are the same. The counts and the mean are over the shells above that have a principal value of 5 MHz or more in HSE06, and the mean is of the changes' sizes, in the principal value whose axis lies nearest to that of HSE06's largest. DD-PBE0 has nearly HSE06's share of exact exchange in this host, so their agreement is little test.", "DD-PBE0": {"overlap_of_the_atoms'_spins": 0.99, "shells_with_the_same_sign_of_a": "8 of 8", "same_strongest_shell": true, "mean_change_in_the_largest_principal_value_percent": 2}, "r²SCAN": {"overlap_of_the_atoms'_spins": 0.96, "shells_with_the_same_sign_of_a": "8 of 8", "same_strongest_shell": true, "mean_change_in_the_largest_principal_value_percent": 10}, "PBEsol": {"overlap_of_the_atoms'_spins": 0.88, "shells_with_the_same_sign_of_a": "8 of 8", "same_strongest_shell": true, "mean_change_in_the_largest_principal_value_percent": 14}}, "host_crystal": {"space_group": "Pca2_1", "primitive_cell_Å": ["0.0000 5.0301 0.0000", "0.0000 0.0000 5.0588", "5.2461 0.0000 0.0000"], "supercell_matrix": [[-2, 1, -1], [1, -2, -1], [-1, -2, 1]], "nearest_image_Å": 12.4}, "run_times": ["a rough start in PBEsol or PBEsol+U, an HSE06 relaxation, and the couplings in HSE06 and then in the three other methods, in VASP (145 atoms): 7,956 s on 16 vCPUs (AMD EPYC)."]}